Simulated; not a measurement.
{"formula": "K3Sm2AcSe6", "space_group": "C2/m", "property": "effective masses", "method": {"name": "r²SCAN+rVV10 without spin–orbit coupling or phonons, as the bare bands' conductivity masses, averaged over each edge's carriers at 300 K", "program": "Our DFT code and BoltzTraP2 26.3.1", "known_error": "We have no test with 4f electrons in the core, and in our tests against HSE06 with spin–orbit coupling, r²SCAN's mean masses were 8% off for the electrons of 12 semiconductors and 13% off for the holes of nine, which were mostly too light."}, "notes": ["A carrier's mass is the harmonic mean over directions.", "The distance to the next band is the least at one k-point, among the states within 0.1 eV of the edge.", "Spin–orbit coupling on its heavy atoms can change the masses markedly.", "Real 4f levels, which are left out, can lie within the gap, and then take the place of a band edge.", "Coordinates of k are in the reciprocal axes of the conventional cell.", "The remaining notes are on the crystal's structure and ground state.", "Sm is calculated as trivalent, with its 4f electrons held in the core, so their moment and levels are left out. Its PAW file is pslibrary's, regenerated with an added f projector that was set by agreement with VASP.", "Sm's empty 4f level may really lie below the conduction band, and narrow the gap.", "The gap in r²SCAN+rVV10 is usually too narrow, unless a real 4f level lies inside it.", "With spin–orbit coupling a gap in r²SCAN+rVV10 is usually too narrow, so it needn't be nearer the real one than the gap without.", "The ground state's values with spin–orbit coupling are our DFT code's without it, plus the changes that VASP finds in r²SCAN, since our DFT code can't add it with our PAW files that hold 4f electrons in the core."], "caution": "The crystal's structure or ground state is in some doubt; see the notes after the results.", "structure": {"cell": {"a": 7.544, "b": 13.07, "c": 7.977, "beta": 108.43}, "sites": [["K", "2a", 0, 0, 0], ["K", "4g", 0, 0.3356, 0], ["Sm", "4h", 0, 0.1669, 0.5], ["Ac", "2d", 0, 0.5, 0.5], ["Se", "4i", 0.2238, 0, 0.7148], ["Se", "8j", 0.2457, 0.3261, 0.7149]], "relaxed_in": "r²SCAN+rVV10", "starting_structure": "a calculated one from the Alexandria database"}, "values": {"electron_mass_mₑ": 0.55, "electron_masses_by_direction_mₑ": {"along b": 0.48, "at 6° from the normal to the bc plane": 0.52, "at 6° from c": 0.71}, "electron_density_of_states_mass_mₑ": 1.2, "effective_density_of_conduction_states_at_300_K_per_cm3": 3.1e+19, "conduction_bottom_at": "zone-boundary point k = (0, 1, 0)", "distance_to_the_next_conduction_band_eV": 0.33, "hole_mass_mₑ": 0.9, "hole_masses_by_direction_mₑ": {"along a": 0.67, "along b": 0.67, "normal to the ab plane": 2.8}, "hole_density_of_states_mass_mₑ": 1.6, "effective_density_of_valence_states_at_300_K_per_cm3": 4.9e+19, "valence_top_at": "Γ", "distance_to_the_next_valence_band_eV": 0.0}, "ground_state": {"method": "r²SCAN+rVV10", "program": "our DFT code", "energy_above_hull_meV_per_atom": 9, "magnetic_order_without_4f_moments": "none"}, "notes_on_the_results": {"notes": ["Two bands meet at the valence top, to within 5 meV.", "The remaining notes are on the crystal's structure and ground state.", "The ground state's band edges weren't searched for again with spin–orbit coupling, so its gap with that may be too wide."]}, "run_times": {"this_property": ["Our DFT code, r²SCAN+rVV10 single point with band energies, 6 runs (12 atoms, 3×3×3 k-mesh): from 25 s (bands at 266 k-points) to 85 s (bands at 288 k-points) on 16 vCPUs, summing to 4.5 min.", "BoltzTraP2, band interpolation and Boltzmann transport (12 atoms, 8 bands, 717 irreducible k-points): 29 s on 4 vCPUs (AMD EPYC).", "Together these used 74 vCPU-minutes."]}}